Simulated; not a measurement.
{"formula": "GaAlN2", "space_group": "Pmc2_1", "property": "self-trapping of a carrier as a small polaron", "of": {"carrier": "hole"}, "method": {"name": "r²SCAN supercell at one k-point, searched from several distortions in PBEsol, with the carrier's self-interaction avoided by taking its energy from an orbital of the distorted, neutral cell and its forces from a run with a twentieth of it, and corrected for the cell's size", "program": "VASP 6.6.1, with our DFT code for the permittivities, and pydefect 0.10.1 for the correction", "known_error": "In 34 cases in oxides and halides, of which only three were free holes, it agreed with measurement on whether a carrier traps itself."}, "notes": ["A starting distortion around a single atom was calculated for N, and for no other element.", "The remaining notes are on the crystal's structure and ground state.", "The gap in r²SCAN is typically 20 to 30% too narrow, by our tests."], "structure": {"cell": {"a": 3.145, "b": 5.438, "c": 5.093}, "sites": [["Ga", "2a", 0, 0.1683, 0], ["Al", "2b", 0.5, 0.3342, 0.4995], ["N", "2a", 0, 0.1734, 0.385], ["N", "2b", 0.5, 0.3404, 0.8712]], "relaxed_in": "r²SCAN", "starting_structure": "an ordered model of a disordered alloy, made by putting other elements into a structure from the Materials Project or the Crystallography Open Database and relaxing it with the learned potential PET-OMat"}, "values": {"trapping_energy_eV": 0.0}, "ground_state": {"method": "r²SCAN", "program": "our DFT code", "energy_above_hull_meV_per_atom": 3, "magnetic_order": "none"}, "notes_on_the_results": {"notes": ["The supercell has 64 atoms, and its images lie 9.8 Å apart. In that cell, at one mean-value k-point, away from Γ, VASP relaxed two starting distortions with PBEsol, in which none bound the hole, and then the likeliest that hadn't stayed localised with r²SCAN. In r²SCAN, at that k-point, the undistorted cell's highest filled orbital is 83% on N and 16% on Ga, counting only what lies within spheres about the atoms.", "No self-trapped hole was found. Held on a single N (one with 2 Al and 2 Ga neighbours), it costs 0.4 eV more than a free one in PBEsol. From the likeliest other starting structure it spread too far to count as localised in both functionals, even when the forces that it exerts on the atoms were artificially increased. So the trapping energy is given as 0. A large polaron, wider than the cell, isn't ruled out."]}, "run_times": {"this_property": ["Our DFT code, r²SCAN single point (8 atoms, 108 k-points): 5 s on 4 vCPUs (AMD EPYC).", "Our DFT code, r²SCAN DFPT Γ-point phonons, permittivity and Born charges with their ground state (8 atoms, 108 k-points, further k-points of its own for the field's response): 10 s on 16 vCPUs (AMD EPYC).", "pydefect, finite-size charge corrections, 3 runs: 2 to 3 s each on 4 vCPUs (AMD EPYC), summing to 8 s."]}}